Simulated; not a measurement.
{"formula": "LiNbO3", "space_group": "R3c", "property": "point defect", "of": {"defect": "Cr on Li's site"}, "method": {"name": "HSE06 supercell at one k-point, with the atoms relaxed from where r²SCAN left them after a search in PBEsol, and corrected for its size, with r²SCAN's changes of energy in a larger supercell of 190 atoms", "program": "VASP 6.6.1, with our DFT code for the band gap and the permittivities, and pydefect 0.10.1 for the correction", "known_error": "Twelve levels of V to Ni in five semiconductors, none an oxide or halide, lay 0.2 eV too near the valence band on average and up to 0.75; those tests had no larger supercell and no relaxation in the hybrid. This method failed a later check on 3d metals on a host atom's site, though it would have passed without the cases in Ge. It missed 10 of 29 measured levels, and we allowed at most a fifth. With each missed one put at a band edge, it was off by 22% of the gap on average, and a guess of mid-gap by 22%. That leaves out 16 more, which it hadn't settled or hadn't been run for. Of the 14 in hosts other than Ge it missed 1, and was off by 9%, against that guess's 22%."}, "notes": ["Charges from +5 to +1 were calculated, in a supercell of 80 atoms whose images lie 10.3 Å apart. There, at one mean-value k-point, away from Γ, VASP relaxed 33 defect structures with PBEsol, and then, with r²SCAN, the best at each charge that the defect held. A relaxation stops, often at its first step in the second functional, once it is predicted to gain under 4 meV more in the first or 8 meV in the second, and that gain is counted. One that runs out of steps may have up to 50 meV left. The size correction (after Kumagai and Oba) uses a static permittivity of 24 to 39 by axis.", "Only the nearest neighbours are listed, so longer bonds may be left out.", "The remaining notes are on the crystal's structure and ground state.", "In a wide-gap oxide of Ti, V, Nb, Ta, Mo or W, the gap in r²SCAN is typically 0 to 15% below the measured edge of absorption, by our tests."], "caution": "Some of these results are doubtful; see the notes after them.", "structure": {"cell": {"a": 5.137, "c": 13.885}, "sites": [["Li", "6a", 0, 0, 0], ["Nb", "6a", 0, 0, 0.2178], ["O", "18b", 0.0448, 0.3436, 0.2808]], "relaxed_in": "r²SCAN", "starting_structure": "a measured one from the Crystallography Open Database"}, "values": {"host_band_gap_eV": 5.12, "stable_charges": [5, 4, 3, 2, 1, 0], "further_charges_may_be_stable": true, "transition_levels": [{"charges": "+5/+4", "above_valence_band_eV": 0.79, "below_conduction_band_eV": 4.33}, {"charges": "+4/+3", "above_valence_band_eV": 0.92, "below_conduction_band_eV": 4.2}, {"charges": "+3/+2", "above_valence_band_eV": 1.54, "below_conduction_band_eV": 3.58}, {"charges": "+2/+1", "above_valence_band_eV": 4.51, "below_conduction_band_eV": 0.61}, {"charges": "+1/0", "above_valence_band_eV": null, "below_conduction_band_eV": null}], "capture_of_a_carrier": {"charge_before": 3, "captures": "electron", "zero_phonon_line_eV": 3.58, "relaxation_energy_eV": 1.16, "mean_phonon_energy_meV": 80, "huang_rhys_factor": 14.5, "classical_barrier_to_nonradiative_capture_eV": 1.26, "emission_peak_if_radiative_eV": 2.42, "emission_width_at_300_K_eV": 0.75}}, "ground_state": {"method": "r²SCAN", "program": "our DFT code", "energy_above_hull_meV_per_atom": 0, "magnetic_order": "none"}, "notes_on_the_results": {"notes": ["VASP then relaxed the perfect cell and five of the defect's structures in HSE06, on the same lattice. The perfect cell's atoms moved by up to 0.03 Å, which gained 0.18 eV, and the defect's structures were given the same moves beforehand. The valence-band top is the perfect cell's highest level, moved by r²SCAN's step from its k-point to the true top. The gap of 5.12 eV is HSE06's by our DFT code on r²SCAN's structure, plus the 0.09 eV by which relaxing widened it at the cell's k-point.", "With r²SCAN, VASP also relaxed the states that are stable or nearly so in a larger supercell, of 190 atoms whose images lie 13.7 Å apart, and corrected them likewise. That changed their energies by +0.26 eV at +5, +0.07 eV at +4, −0.06 eV at +3, −0.04 eV at +2 and −0.04 eV at +1. HSE06 wasn't run in that cell, and its energies at those charges are given the same changes. A still larger cell might move a level by up to as much again, either way.", "As the Fermi level rises through the gap, the defect's charge goes from +5 to +4, then +3, then +2, then +1, then 0. (+5/+4) lies 0.79 eV above the valence-band top and 4.33 eV below the conduction-band bottom. (+4/+3) lies 0.92 eV above the valence-band top and 4.20 eV below the conduction-band bottom. (+3/+2) lies 1.54 eV above the valence-band top and 3.58 eV below the conduction-band bottom. (+2/+1) lies 4.51 eV above the valence-band top and 0.61 eV below the conduction-band bottom. (+1/0) isn't settled: at a charge of 0, a further electron may well be held like the one before it, but this method can't show by how much. It isn't known whether the defect can turn negative.", "Counting from the valence-band top, the study from r²SCAN's energies, in HSE06's gap of 5.03 eV on r²SCAN's structure, has (+5/+4) at 1.32 eV; (+4/+3) at 1.45 eV; (+3/+2) at 1.89 eV; (+2/+1) at 4.33 eV; (+1/0) not settled. Not all of that study's levels are settled.", "At a charge of +3, with two unpaired electrons and 91% of the atoms' spin on one Cr, it has 6 O at 1.79 to 2.01 Å, where Li had 6 O at 2.07 to 2.25 Å. At a charge of +2, with three unpaired electrons and 97% of the atoms' spin on one Cr, it has 6 O at 1.99 Å, where Li had 6 O at 2.07 to 2.25 Å. At a charge of +4, with one unpaired electron and 80% of the atoms' spin on one Cr, it has 6 O at 1.65 to 2.03 Å, where Li had 6 O at 2.07 to 2.25 Å. At a charge of +1, with two unpaired electrons and 76% of the atoms' spin on one Cr, it has 6 O at 1.98 to 2.02 Å, where Li had 6 O at 2.07 to 2.25 Å, and lies 0.3 Å off the site. At a charge of +5, it has 6 O at 1.66 to 2.03 Å, where Li had 6 O at 2.07 to 2.25 Å.", "The defect's own relaxation in HSE06 gained 0.17 eV at +5, 0.10 eV at +4, 0.05 eV at +3, 0.03 eV at +2 and 0.06 eV at +1.", "At a charge of +3 the defect can capture an electron from the conduction-band bottom, which frees 3.58 eV. The atoms then move, by 1.8 amu^½ Å in mass-weighted distance, and give 1.16 eV to phonons, so the emission peaks at 2.42 eV. Of that relaxation, 0.30 eV is the correction for the cell's size, mostly for the ions' polarisation beyond it. The motion and its forces are only those within the cell. By the forces that set off that motion, the phonons' mean energy is 80 meV, and so the Huang–Rhys factor is 14. That makes the band 0.72 eV wide at half its height in the cold, and 0.75 eV at 300 K. The two states' parabolas cross 1.3 eV up, which is the classical barrier to capture without light. Any error in HSE06's gap passes into these energies. Stiff modes rule the phonons' mean energy, so the Huang–Rhys factor is a lower bound. This isn't the light of a transition within Cr's own d or f shells, which wasn't calculated. In our one test, HSE06 put the emission of C in GaN 0.6 eV too low.", "At a charge of +3 at least one starting structure didn't settle, or rearranged the whole cell, and is left out. Where Cr has a partly filled d or f shell, its levels are less sure, since its starting structures and spins come from semilocal functionals, and a hybrid too can misplace such a shell. At a charge of +5 the correction for the cell's size is 1.8 eV. It takes the charge as a point, and hasn't been tested here at so high a charge, so what rests on that state is less sure than usual.", "The charge +4 is stable by only 0.07 eV, which is within this method's error, so it may not be stable at all. In such a compound of Nb, HSE06's gap may be too wide as well as too narrow, and the levels' depths err with it.", "The functionals r²SCAN, HSE06 and DD-RSH-CAM agree that this defect can turn positive (a donor level), but not on its charges: in r²SCAN and HSE06 it is stable at a charge of +5, +4, +3, +2, +1 and 0; in DD-RSH-CAM at +4, +3, +2, +1 and 0. A level counts here however deep it is, and needn't dope the crystal. Further charges may be stable in each. Of the levels that can be compared, (+3/+2) differs most: r²SCAN, HSE06 and DD-RSH-CAM put it 38%, 30% and 26% of the way up their gaps, and differ by 12% of the gap. Levels that aren't settled in r²SCAN, HSE06 or DD-RSH-CAM are left out of this comparison, and the functionals may differ more on those. These results aren't independent: each hybrid starts from r²SCAN's structures and spins and tries no other charge, and r²SCAN takes HSE06's band edges.", "Across a series of dopants on Li's site in this crystal, r²SCAN, HSE06 and DD-RSH-CAM mostly agree on the trend of the levels that all three give as values. Among 10 dopants, 13 pairs of those levels have the same charges and lie at least 5% of the gap apart in some functional, and all three put 11 of these pairs in the same order. That leaves out any level that one of them doesn't settle, on which they may agree less. On whether a dopant can turn positive, negative, both or neither anywhere in the gap, they agree for 7 of the 7 whose stable charges all three give."]}, "run_times": {"this_property": ["Our DFT code, r²SCAN single point (10 atoms, 108 k-points): 6 s on 4 vCPUs (AMD EPYC).", "Our DFT code, HSE06 single point with band energies (10 atoms, 4×4×4 k-mesh, bands at 5 k-points): 23 s on 16 vCPUs (AMD EPYC).", "Our DFT code, r²SCAN single point with band energies (10 atoms, 6×6×6 k-mesh, bands at 4 k-points): 8 s on 4 vCPUs (AMD EPYC).", "Our DFT code, r²SCAN DFPT Γ-point phonons, permittivity and Born charges with their ground state (10 atoms, 108 k-points, further k-points of its own for the field's response): 26 s on 4 vCPUs (AMD EPYC 9R45).", "pydefect, finite-size charge corrections, 50 runs: 2 to 4 s each on 4 vCPUs, summing to 1.9 min.", "Its runs, timed or not, include those on the perfect crystal, and the semilocal search for the defect's structures."]}}